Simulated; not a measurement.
{"series": "Hf0.5Zr0.5O2 with 2n Sc on cation sites and n anion vacancies, in a cell of 32 formula units, as a (001) film at -2% strain", "what_changes": "the number n", "about": "These values are gathered from the members' own records, and the series may have further members that aren't given here. A pair of members is compared in the methods that have both. The methods disagree on it if two put it in opposite orders, each by more than any stated margin, and it's otherwise too close to tell if one is within that margin. Signs are counted likewise. A percentage is null where the mean size is within the margin. Agreement between methods doesn't show that they're right.", "quantities": [{"quantity": "the monoclinic (P2₁/c) phase's energy over that of the polar phase in the film's named orientation, in meV per formula unit", "methods_and_checks": ["DFT, from structures that the learned potential PET-MAD proposed. Each semilocal functional has its own relaxations, and any other method is a single point on those of r²SCAN+rVV10. A film is a bulk cell, strained from its own composition's stress-free polar phase. This phase takes its lowest orientation on that plane in r²SCAN+rVV10, while the polar one that it's set against isn't turned. The other methods mostly keep that orientation, which needn't be their lowest. The nearest checks against measurements follow, for r²SCAN+rVV10. The tetragonal phase's energy over the monoclinic's at 0 K, against the heats of that change in hot HfO2 and ZrO2: 28% too high on 2 values (mark 30%); the change is 98% off. This missed our marks. Whether the dopants with which one lab found a high remanent polarisation (Y, La, Sr, Ba, Nd, Sm and Er) favour polar over monoclinic HfO2, at 6.25%, more than those with a low one (Al, Ga, In, Mg, Co and Ni): 42 of 42 pairs go the right way. This met our marks. The order within either group wasn't tested. Which way HfO2's phases move with more Y, Sr, Ba, Mg or Ce, against experiment: 5 of 6 go the right way. This met our marks. The wrong one is Mg's."], "members": [{"member": "n = 0 (Hf16Zr16O64)", "r²SCAN+rVV10": -31.1, "r²SCAN": -46.6, "PBEsol": -46.8, "LDA": -34.3, "HSE06": -52.9}, {"member": "n = 1 (Hf15Zr15Sc2O63)", "r²SCAN+rVV10": -28.2, "r²SCAN": -43.2, "PBEsol": -42.9, "LDA": -30.5, "HSE06": -50.0}, {"member": "n = 2 (Hf14Zr14Sc4O62)", "note": "Its own record lists a doubt. The cell that is listed as the polar phase is strongly distorted, and lies 26% of the way to the tetragonal phase.", "r²SCAN": -28.9, "PBEsol": -26.6, "LDA": -6.7, "HSE06": -35.1}]}, {"quantity": "the tetragonal (P4₂/nmc) phase's energy over that of the polar phase in the film's named orientation, in meV per formula unit", "methods_and_checks": ["DFT, from structures that the learned potential PET-MAD proposed. Each semilocal functional has its own relaxations, and any other method is a single point on those of r²SCAN+rVV10. A film is a bulk cell, strained from its own composition's stress-free polar phase. This phase takes its lowest orientation on that plane in r²SCAN+rVV10, while the polar one that it's set against isn't turned. The other methods mostly keep that orientation, which needn't be their lowest. The nearest checks against measurements follow, for r²SCAN+rVV10. The tetragonal phase's energy over the monoclinic's at 0 K, against the heats of that change in hot HfO2 and ZrO2: 28% too high on 2 values (mark 30%); the change is 98% off. This missed our marks. Whether the dopants with which one lab found a high remanent polarisation (Y, La, Sr, Ba, Nd, Sm and Er) favour polar over monoclinic HfO2, at 6.25%, more than those with a low one (Al, Ga, In, Mg, Co and Ni): 42 of 42 pairs go the right way. This met our marks. The order within either group wasn't tested. Which way HfO2's phases move with more Y, Sr, Ba, Mg or Ce, against experiment: 5 of 6 go the right way. This met our marks. The wrong one is Mg's."], "members": [{"member": "n = 0 (Hf16Zr16O64)", "r²SCAN+rVV10": 46.1, "r²SCAN": 49.9, "PBEsol": 42.4, "LDA": 29.5, "HSE06": 43.1}, {"member": "n = 1 (Hf15Zr15Sc2O63)", "r²SCAN+rVV10": 24.5, "r²SCAN": 31.2, "PBEsol": 22.4, "LDA": 4.6, "HSE06": 25.7}, {"member": "n = 2 (Hf14Zr14Sc4O62)", "note": "Its own record lists a doubt. The cell that is listed as the polar phase is strongly distorted, and lies 26% of the way to the tetragonal phase. Of the Hf and Zr that could have eight bonds in the tetragonal cell, fewer keep them in r²SCAN (67%) than in r²SCAN+rVV10 (100%). So that cell has distorted there, and part of the difference between the functionals is one of structure.", "PBEsol": -6.9, "LDA": -28.2, "HSE06": -7.0}]}, {"quantity": "the best-oriented polar phase's energy over that of the polar phase in the film's named orientation, in meV per formula unit", "methods_and_checks": ["DFT, from structures that the learned potential PET-MAD proposed. Each semilocal functional has its own relaxations, and any other method is a single point on those of r²SCAN+rVV10. A film is a bulk cell, strained from its own composition's stress-free polar phase. This phase takes its lowest orientation on that plane in r²SCAN+rVV10, while the polar one that it's set against isn't turned. The other methods mostly keep that orientation, which needn't be their lowest. The nearest checks against measurements follow, for r²SCAN+rVV10. The tetragonal phase's energy over the monoclinic's at 0 K, against the heats of that change in hot HfO2 and ZrO2: 28% too high on 2 values (mark 30%); the change is 98% off. This missed our marks. Whether the dopants with which one lab found a high remanent polarisation (Y, La, Sr, Ba, Nd, Sm and Er) favour polar over monoclinic HfO2, at 6.25%, more than those with a low one (Al, Ga, In, Mg, Co and Ni): 42 of 42 pairs go the right way. This met our marks. The order within either group wasn't tested. Which way HfO2's phases move with more Y, Sr, Ba, Mg or Ce, against experiment: 5 of 6 go the right way. This met our marks. The wrong one is Mg's."], "members": [{"member": "n = 0 (Hf16Zr16O64)", "r²SCAN+rVV10": -23.7, "r²SCAN": -22.2, "PBEsol": -22.6, "LDA": -24.2, "HSE06": -27.1}, {"member": "n = 1 (Hf15Zr15Sc2O63)", "r²SCAN+rVV10": -25.6, "PBEsol": -24.3, "LDA": -25.9, "HSE06": -28.6}, {"member": "n = 2 (Hf14Zr14Sc4O62)", "note": "Its own record lists a doubt. The cell that is listed as the polar phase is strongly distorted, and lies 26% of the way to the tetragonal phase.", "r²SCAN": -23.7, "PBEsol": -22.7, "LDA": -25.0, "HSE06": -28.0}]}, {"quantity": "the polar phase's gap, in eV", "methods_and_checks": ["DFT, from structures that the learned potential PET-MAD proposed. Each semilocal functional has its own relaxations, and any other method is a single point on those of r²SCAN+rVV10. A film is a bulk cell, strained from its own composition's stress-free polar phase. The gap counts a defect's level. The nearest checks against measurements follow. The HSE06 gap, against a film of Hf0.5Zr0.5O2: 6% too high on 1 value (mark 10%). This met our marks."], "members": [{"member": "n = 0 (Hf16Zr16O64)", "r²SCAN+rVV10": 4.58, "r²SCAN": 4.58, "PBEsol": 4.02, "LDA": 4.03, "HSE06": 5.72}, {"member": "n = 1 (Hf15Zr15Sc2O63)", "r²SCAN+rVV10": 3.88, "r²SCAN": 3.96, "PBEsol": 3.48, "LDA": 3.44, "HSE06": 5.03}, {"member": "n = 2 (Hf14Zr14Sc4O62)", "note": "Its own record lists a doubt. The cell that is listed as the polar phase is strongly distorted, and lies 26% of the way to the tetragonal phase.", "r²SCAN+rVV10": 4.14, "r²SCAN": 4.17, "PBEsol": 3.66, "LDA": 3.66, "HSE06": 5.3}], "agreement": {"margin": 0.03, "all methods": {"on_each_member's_sign": {"agree": 3, "disagree": 0}, "on_each_pair's_order": {"agree": 3, "disagree": 0}}, "r²SCAN against r²SCAN+rVV10": {"on_each_member's_sign": {"agree": 3, "disagree": 0}, "on_each_pair's_order": {"agree": 3, "disagree": 0}, "mean_difference": 0.0367, "mean_absolute_difference_as_percent_of_the_mean_size": 0.9, "mean_absolute_difference_in_changes_between_members_as_percent_of_their_mean_size": 11.4}, "PBEsol against r²SCAN+rVV10": {"on_each_member's_sign": {"agree": 3, "disagree": 0}, "on_each_pair's_order": {"agree": 3, "disagree": 0}, "mean_difference": -0.48, "mean_absolute_difference_as_percent_of_the_mean_size": 11.4, "mean_absolute_difference_in_changes_between_members_as_percent_of_their_mean_size": 22.9}, "LDA against r²SCAN+rVV10": {"on_each_member's_sign": {"agree": 3, "disagree": 0}, "on_each_pair's_order": {"agree": 3, "disagree": 0}, "mean_difference": -0.49, "mean_absolute_difference_as_percent_of_the_mean_size": 11.7, "mean_absolute_difference_in_changes_between_members_as_percent_of_their_mean_size": 15.7}, "HSE06 against r²SCAN+rVV10": {"on_each_member's_sign": {"agree": 3, "disagree": 0}, "on_each_pair's_order": {"agree": 3, "disagree": 0}, "mean_difference": 1.15, "mean_absolute_difference_as_percent_of_the_mean_size": 27.4, "mean_absolute_difference_in_changes_between_members_as_percent_of_their_mean_size": 2.9}}}, {"quantity": "the barrier to uniform reversal by the tetragonal structure, in meV per formula unit", "methods_and_checks": ["DFT, from structures that the learned potential PET-MAD proposed. Each semilocal functional has its own relaxations, and any other method is a single point on those of r²SCAN+rVV10. A film is a bulk cell, strained from its own composition's stress-free polar phase. A barrier is its top over the starting state, so it leaves out the larger climb from any lower structure on the way. Barriers have no measured values. The nearest checks against measurements follow, for r²SCAN+rVV10. The steepest slope of a uniform reversal's energy against its polarisation, on the route where it's least, against the coercive fields along c of (111) HfO2 films with Ce, Y or Zr: 7.7 times as large on 5 values (mark 50%). This missed our marks. Films switch by nuclei and moving walls."], "members": [{"member": "n = 0 (Hf16Zr16O64)", "r²SCAN+rVV10": 66.3, "r²SCAN": 65.6, "PBEsol": 61.2, "LDA": 57.0, "HSE06": 60.9}, {"member": "n = 1 (Hf15Zr15Sc2O63)", "r²SCAN+rVV10": 47.7, "r²SCAN": 48.7, "PBEsol": 44.4, "LDA": 39.1, "HSE06": 44.2}, {"member": "n = 2 (Hf14Zr14Sc4O62)", "note": "Its own record lists a doubt. The cell that is listed as the polar phase is strongly distorted, and lies 26% of the way to the tetragonal phase.", "r²SCAN": 28.3, "PBEsol": 21.3, "LDA": 18.4, "HSE06": 21.1}]}, {"quantity": "the barrier to uniform reversal across the cation planes, in meV per formula unit", "methods_and_checks": ["DFT, from structures that the learned potential PET-MAD proposed. Each semilocal functional has its own relaxations, and any other method is a single point on those of r²SCAN+rVV10. A film is a bulk cell, strained from its own composition's stress-free polar phase. A barrier is its top over the starting state, so it leaves out the larger climb from any lower structure on the way. Barriers have no measured values. The nearest checks against measurements follow, for r²SCAN+rVV10. The steepest slope of a uniform reversal's energy against its polarisation, on the route where it's least, against the coercive fields along c of (111) HfO2 films with Ce, Y or Zr: 7.7 times as large on 5 values (mark 50%). This missed our marks. Films switch by nuclei and moving walls."], "members": [{"member": "n = 0 (Hf16Zr16O64)", "note": "Its own record lists a doubt. In LDA the band across the cation planes settled on another way than in r²SCAN+rVV10, so its top (129.6 meV per formula unit) isn't counted as this route's barrier.", "r²SCAN+rVV10": 143.3, "r²SCAN": 152.4, "PBEsol": 148.5, "HSE06": 170.1}, {"member": "n = 1 (Hf15Zr15Sc2O63)", "r²SCAN+rVV10": 133.3, "r²SCAN": 143.0, "PBEsol": 130.9, "LDA": 130.2, "HSE06": 155.1}, {"member": "n = 2 (Hf14Zr14Sc4O62)", "note": "Its own record lists a doubt. The cell that is listed as the polar phase is strongly distorted, and lies 26% of the way to the tetragonal phase. In LDA, the reversed state of the route across the cation planes relaxed to a structure nearer to the tetragonal phase.", "r²SCAN": 172.6, "PBEsol": 157.2, "HSE06": 185.7}]}, {"quantity": "the barrier on the lowest free path found, in meV per formula unit", "methods_and_checks": ["DFT, from structures that the learned potential PET-MAD proposed. Each semilocal functional has its own relaxations, and any other method is a single point on those of r²SCAN+rVV10. A film is a bulk cell, strained from its own composition's stress-free polar phase. A barrier is its top over the starting state, so it leaves out the larger climb from any lower structure on the way. On a free path the rows of atoms needn't reverse in step, so its barrier depends on the cell's size. The main method is r²SCAN+rVV10. The other methods have only the saddle that is highest in the main one. Barriers have no measured values. The nearest checks against measurements follow, for r²SCAN+rVV10. The steepest slope of a uniform reversal's energy against its polarisation, on the route where it's least, against the coercive fields along c of (111) HfO2 films with Ce, Y or Zr: 7.7 times as large on 5 values (mark 50%). This missed our marks. Films switch by nuclei and moving walls."], "members": [{"member": "n = 0 (Hf16Zr16O64)", "note": "Its own record lists a doubt. In PET-MAD the free path passes through a structure 44 meV per formula unit below both polar states. The barrier that is given counts from the start, and the climb out of that structure is larger.", "r²SCAN+rVV10": 30.4, "r²SCAN": 30.1, "PBEsol": 28.1, "LDA": 31.6, "HSE06": 33.0}, {"member": "n = 1 (Hf15Zr15Sc2O63)", "note": "Its own record lists a doubt. In PET-MAD the free path passes through a structure 43 meV per formula unit below both polar states. The barrier that is given counts from the start, and the climb out of that structure is larger.", "r²SCAN+rVV10": 29.2, "r²SCAN": 28.3, "PBEsol": 26.9, "LDA": 30.6, "HSE06": 30.7}, {"member": "n = 2 (Hf14Zr14Sc4O62)", "note": "Its own record lists a doubt. The cell that is listed as the polar phase is strongly distorted, and lies 26% of the way to the tetragonal phase.", "r²SCAN": 22.1, "PBEsol": 18.4, "LDA": 16.1, "HSE06": 18.4}]}, {"quantity": "the polarisation that reverses by the tetragonal structure, in μC/cm²", "methods_and_checks": ["DFT, from structures that the learned potential PET-MAD proposed. Each semilocal functional has its own relaxations, and any other method is a single point on those of r²SCAN+rVV10. A film is a bulk cell, strained from its own composition's stress-free polar phase. The nearest checks against measurements follow, for r²SCAN+rVV10. The polarisation by the tetragonal route, against spontaneous ones inferred from Y-doped HfO2 films: 12% off on 3 values (mark 20%). This met our marks. That polarisation, against √3 times the remanent one of (111) HfO2 films with Ce, Y or Zr: 2.1 times as large on 5 values (mark 20%); the changes are 46% off; 2 of 2 go the right way. This missed our marks. A remanent value counts only the part of a film that is polar and switches."], "members": [{"member": "n = 0 (Hf16Zr16O64)", "r²SCAN+rVV10": 60.5, "r²SCAN": 58.9, "PBEsol": 60.7, "LDA": 62.1}, {"member": "n = 1 (Hf15Zr15Sc2O63)", "r²SCAN+rVV10": 55.8, "r²SCAN": 54.6, "PBEsol": 56.3, "LDA": 57.4}, {"member": "n = 2 (Hf14Zr14Sc4O62)", "note": "Its own record lists a doubt. The cell that is listed as the polar phase is strongly distorted, and lies 26% of the way to the tetragonal phase.", "PBEsol": 44.4, "LDA": 41.0}]}, {"quantity": "the polarisation that reverses across the cation planes, in μC/cm²", "methods_and_checks": ["DFT, from structures that the learned potential PET-MAD proposed. Each semilocal functional has its own relaxations, and any other method is a single point on those of r²SCAN+rVV10. A film is a bulk cell, strained from its own composition's stress-free polar phase. The nearest checks against measurements follow, for r²SCAN+rVV10. The polarisation by the tetragonal route, against spontaneous ones inferred from Y-doped HfO2 films: 12% off on 3 values (mark 20%). This met our marks. That polarisation, against √3 times the remanent one of (111) HfO2 films with Ce, Y or Zr: 2.1 times as large on 5 values (mark 20%); the changes are 46% off; 2 of 2 go the right way. This missed our marks. A remanent value counts only the part of a film that is polar and switches."], "members": [{"member": "n = 0 (Hf16Zr16O64)", "r²SCAN+rVV10": 65.6, "r²SCAN": 66.6, "PBEsol": 65.7, "LDA": 66.3}, {"member": "n = 1 (Hf15Zr15Sc2O63)", "r²SCAN+rVV10": 65.9, "r²SCAN": 66.5, "PBEsol": 65.8, "LDA": 66.7}, {"member": "n = 2 (Hf14Zr14Sc4O62)", "note": "Its own record lists a doubt. The cell that is listed as the polar phase is strongly distorted, and lies 26% of the way to the tetragonal phase. In LDA, the reversed state of the route across the cation planes relaxed to a structure nearer to the tetragonal phase.", "r²SCAN": 74.9}]}]}